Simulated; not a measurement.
{"formula": "KGdP4O12", "space_group": "P2_1/c", "property": "magnetic ordering temperature, exchange couplings and magnons", "method": {"name": "r²SCAN fit to collinear orders' energies, with a classical Monte Carlo", "program": "The DFT code and UppASD 6.0.2", "known_error": "Our tests had too few crystals with such spins to give its error."}, "notes": ["These values belong to the calculated collinear order, which may well not be the real one, and another order would have others.", "The couplings are from the energies of collinear orders, with the relaxed crystal held. 14 runs were made, in cells of up to 144 atoms. The k-meshes have 8 to 12 points.", "The model leaves out anisotropy, which can hold a collinear order against a small gain.", "The Curie–Weiss temperature is much rougher than an ordering temperature, and can have the wrong sign where couplings compete.", "A coupling's neighbours are the number of such pairs that an atom of its first site has, on average.", "With the same couplings, quantum spins S would have mean-field and Curie–Weiss temperatures (S + 1)/S times as large as these classical ones.", "The model leaves out the spins' dipolar energy, which matters where they order at a few kelvin.", "The remaining notes are on the crystal's structure and ground state.", "The gap in r²SCAN is typically 20 to 30% too narrow, by our tests.", "r²SCAN can choose the wrong magnetic order, or give one to a crystal that really has none."], "caution": "Some of these results are doubtful; see the notes after them.", "structure": {"cell": {"a": 10.387, "b": 8.987, "c": 12.766, "beta": 125.55}, "sites": [["K", "4e", 0.2527, 0.0719, 0.0439], ["Gd", "4e", 0.315, 0.7281, 0.8149], ["P", "4e", 0.0186, 0.0223, 0.2689], ["P", "4e", 0.1968, 0.6052, 0.0195], ["P", "4e", 0.3191, 0.1698, 0.3587], ["P", "4e", 0.3865, 0.0956, 0.7401], ["O", "4e", 0.0346, 0.5469, 0.8922], ["O", "4e", 0.0622, 0.5893, 0.7078], ["O", "4e", 0.1417, 0.59, 0.314], ["O", "4e", 0.1482, 0.1532, 0.3319], ["O", "4e", 0.1609, 0.7064, 0.0918], ["O", "4e", 0.2631, 0.0514, 0.5929], ["O", "4e", 0.274, 0.2083, 0.7503], ["O", "4e", 0.3002, 0.6585, 0.9823], ["O", "4e", 0.3635, 0.0308, 0.3235], ["O", "4e", 0.4234, 0.2381, 0.4886], ["O", "4e", 0.4267, 0.5361, 0.3248], ["O", "4e", 0.4814, 0.6821, 0.7441]], "relaxed_in": "r²SCAN", "starting_structure": "a measured one from the Crystallography Open Database"}, "values": {"curie_temperature_K": null, "mean_field_temperature_K": null, "curie_weiss_temperature_K": -0.076, "model_keeps_the_order": false, "magnon_bandwidth_meV": null, "mean_spins_with_what_they_induce_μB": {"Gd": 7.0}, "chief_couplings": [{"pair": "Gd–Gd", "distance_Å": 5.73, "neighbours": 1, "J_meV": 0.0}, {"pair": "Gd–Gd", "distance_Å": 6.4, "neighbours": 2, "J_meV": 0.0}, {"pair": "Gd–Gd", "distance_Å": 6.72, "neighbours": 2, "J_meV": 0.0}, {"pair": "Gd–Gd", "distance_Å": 7.29, "neighbours": 2, "J_meV": -0.01}]}, "ground_state": {"method": "r²SCAN", "program": "dft", "energy_above_hull_meV_per_atom": 0, "magnetic_order": "ferromagnetic", "kind_of_order_is_decided_in_this_method": false}, "notes_on_the_results": {"notes": ["They are fitted to E = −Σ J e·e over pairs of unit vectors, so a positive J favours parallel spins. There are 7 couplings, out to 8.4 Å, which take in those of longer bonds. Of the couplings, 3 are too small to tell from none, and taken as none. The fit misses the energies by 0.00 meV per spin, where those energies span 0.03 meV per spin.", "All of one atom's couplings add up to: Gd −0.02 meV.", "Cooled in UppASD, the model ends in another collinear order, 0.03 meV per spin below this order. In that state the Gd–Gd pairs at 6.72 Å that are parallel in this order have a mean cosine of −1.00, and the Gd–Gd pairs at 7.29 Å that are parallel in this order have a mean cosine of −1.00.", "In a classical Monte Carlo (UppASD) the cooled state orders at 0.07 K, against 0.12 K in mean field. Since that state isn't the collinear order that was calculated, neither of its temperatures is given as a value.", "The remaining notes are on the crystal's structure and ground state.", "The magnetic order is undecided, since the lowest states are too close to rank with confidence."]}, "run_times": {"this_property": ["r²SCAN single point, 14 runs (spin-polarised): from 35 s to 2.2 min (both of those: 144 atoms, 8 k-points) on 16 vCPUs, summing to 16 min.", "UppASD, classical Heisenberg Monte Carlo temperature scan with the model's ground state (4 spins and 14 couplings per cell, supercells of some thousands of spins): 26 s on 16 vCPUs (Intel Xeon).", "Together these used 4.5 vCPU-hours."]}}